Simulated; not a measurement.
{"formula": "FeAuBrCl3", "space_group": "P1", "property": "refractive index and optical absorption", "method": {"name": "r²SCAN+U+rVV10 by independent particles, moved to HSE06's gap, without excitons, local fields, phonons or spin–orbit coupling", "program": "dft", "known_error": "We have no test on magnets, and in our tests on 54 other crystals with direct gaps over 1.2 eV, it missed the refractive index measured below the gap by 3% on average."}, "notes": ["In a magnet one shift for all transitions is crude, and those within an ion's own shell, which colour many such crystals, are missing. Local fields would lower the index and the absorption most for light polarised perpendicular to its chains. If p, d or f levels of Au form a band edge, spin–orbit coupling mixes them, which can brighten a weak or forbidden transition, though not one that parity forbids, and can shrink the spread between polarisations.", "Spin–orbit coupling, which is left out, narrows the band gap by an estimated 0.13 eV, and may move the onsets by as much.", "The onsets share the error of HSE06's gap. In our tests on 44 magnetic insulators of 3d metals, HSE06 missed the measured gap, mostly an edge of absorption, by 0.7 eV on average, and was usually too wide.", "The remaining notes are on the crystal's structure and ground state.", "In our tests on five chlorides and bromides, the gap in r²SCAN with a U was up to 1.5 eV too narrow.", "With spin–orbit coupling a gap in r²SCAN+U+rVV10 is usually too narrow, so it needn't be nearer the real one than the gap without.", "r²SCAN+U+rVV10 can choose the wrong magnetic order, or give one to a crystal that really has none."], "caution": "The crystal's structure or ground state is in some doubt; see the notes after the results.", "values": {"refractive_index_at_long_wavelengths": 2.09, "electronic_permittivity": 4.37, "refractive_index_at_589_nm": 2.27, "refractive_index_at_589_nm_by_polarisation": {"at 49° from b": 2.08, "at 39° from a": 2.3, "at 54° from c": 2.42}, "birefringence_at_long_wavelengths": 0.249, "birefringence_at_589_nm": 0.341, "abbe_number": null, "onset_of_direct_absorption_at_1_per_μm_eV": 2.61, "onset_above_band_gap_eV": 0.13, "onset_of_direct_absorption_at_10_per_μm_eV": 2.71, "direct_absorption_at_589_nm_per_μm": 0, "efficiency_of_an_ideal_solar_cell_0.5_μm_thick_by_direct_absorption_percent": 9.7}, "structure": {"cell": {"a": 5.8, "b": 5.695, "c": 6.223, "alpha": 115.42, "beta": 116.27, "gamma": 92.98}, "sites": [["Fe", "1a", 0, 0, 0], ["Au", "1a", 0.2459, 0.5225, 0.4614], ["Br", "1a", 0.4111, 0.3165, 0.1514], ["Cl", "1a", 0.0638, 0.6003, 0.743], ["Cl", "1a", 0.6465, 0.0575, 0.715], ["Cl", "1a", 0.9022, 0.8662, 0.2387]], "relaxed_in": "r²SCAN+U+rVV10 (U = 2.5 eV on Fe)", "starting_structure": "a calculated one from the Open Quantum Materials Database"}, "ground_state": {"method": "r²SCAN+U+rVV10", "program": "dft", "energy_above_hull_meV_per_atom": 120, "magnetic_order": "antiferromagnetic"}, "notes_on_the_results": {"notes": ["Every transition is moved up by 0.85 eV, which makes the least direct gap 2.61 eV, as in HSE06. The band gap in HSE06 is 2.48 eV, and without phonons nothing is absorbed between the two.", "The transition across r²SCAN+U+rVV10's least direct gap is weak: its Kane energy 2|p|²/m is 0.10 eV, as a mean over polarisations. No transition at that point up to 3.0 eV higher has a mean Kane energy of 1 eV. But absorption is strong just above that gap, so the transition across the least direct gap doesn't describe the edge.", "Some polarisation reaches 1 per μm at 2.61 eV, and at 2.72 eV all of them do, a spread of 0.10 eV. The first polarisation lies at 53° from b and the last at 42° from b, 89° apart.", "Up to 10 eV, the mean ε₂, smoothed by 0.1 eV, has peaks of 3.3 at 3.5 eV, 3.7 at 7.2 eV and 4.4 at 8.3 eV.", "The mean index rises by 0.3058 from 656 to 486 nm, for an Abbe number of 4.2, which doesn't count, since the crystal absorbs at or near those wavelengths.", "Sunlight (AM1.5G) offers 6.5 mA/cm² above the band gap of 2.48 eV, of which a film 500 nm thick on a mirror, with no reflection at its front, absorbs 4.9 by direct transitions. With only the radiative loss of a perfect absorber with that gap, a film's efficiency would be 9.7%.", "The remaining notes are on the crystal's structure and ground state.", "The crystal's relaxation moved far from the starting structure.", "Started from a learned potential's guess instead, DFT relaxes the crystal into another form, with space group P1 and 27.57 Å³ per atom, which is 6 meV per atom lower, and which the energy above the hull doesn't count."]}, "run_times": {"this_property": ["HSE06 single point with band energies (12 atoms, 24 k-points, bands at 5 k-points, spin-polarised): 64 s on 16 vCPUs (Intel Xeon).", "r²SCAN+U+rVV10 single point with independent-particle optics (12 atoms, 140 k-points, 70-point k-mesh for the optics, 131 bands, k·p interpolation between the k-points, spin-polarised): 2.5 min on 16 vCPUs (Intel Xeon).", "r²SCAN+U+rVV10 single point with independent-particle optics (12 atoms, 140 k-points, 1 k-point for the optics, 32 empty bands, spin-polarised): 2.0 min on 16 vCPUs (Intel Xeon).", "Together these used 89 vCPU-minutes."]}}